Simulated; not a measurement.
{"formula": "Y2Cu2SnGe", "space_group": "P3m1", "property": "Mössbauer parameters", "of": {"nucleus": "119Sn"}, "method": {"name": "r²SCAN", "program": "dft", "known_error": "In our tests its isomer shifts missed 27 measured ones by 0.12 mm/s on average, and its splittings were typically a quarter off, and too large for tin(II)."}, "notes": ["The parameters are for atoms at rest. Velocities are for the γ ray of 23.87 keV. The splitting has the sign of eQVzz, for the excited level's tabulated quadrupole moment Q of −132 mb (Stone, IAEA, INDC(NDS)-0833, 2021).", "The isomer shift is against CaSnO₃ or SnO₂, from the density at the nucleus by a straight line that is fitted to the measured shifts of 27 sites. How well it ranks similar crystals hasn't been tested.", "Spin–orbit coupling is left out, which can move the gradients at and beside Sn. In our tests it moved some heavy elements' by next to nothing, and Bi's in Bi₂Se₃ by over half."], "values": {"sites": {"Sn": {"isomer_shift_mm_per_s": 1.67, "quadrupole_splitting_mm_per_s": -0.69, "Vzz_1e21_V_per_m2": 8.38, "asymmetry": 0, "Vzz_axis": "along c"}}}, "structure": {"cell": {"a": 4.383, "c": 7.27}, "sites": [["Y", "1a", 0, 0, 0], ["Y", "1a", 0, 0, 0.4823], ["Cu", "1b", "1/3", "2/3", 0.1949], ["Cu", "1c", "2/3", "1/3", 0.6734], ["Sn", "1b", "1/3", "2/3", 0.762], ["Ge", "1c", "2/3", "1/3", 0.268]], "relaxed_in": "r²SCAN", "starting_structure": "a calculated one from the Open Quantum Materials Database"}, "ground_state": {"method": "r²SCAN", "program": "dft", "energy_above_hull_meV_per_atom": 34, "magnetic_order": "none"}, "notes_on_the_results": {"notes": ["By Löwdin's projections, Sn's valence shell holds 1.36 s and 3.46 p electrons, of which the p orbital along the axis of Vzz holds 1.11 electrons, and the two across it 1.17 each on average. These counts move charge from anions to cations, so they compare only between sites with like neighbours, and to about 0.03 electron. In our tests an imbalance of under 0.2 electron followed the gradient poorly. In a few test crystals an s electron was worth about +3.6 mm/s of shift, and a p electron −0.4."]}, "run_times": {"this_property": ["r²SCAN single point with electric field gradients (6 atoms, 3,600 k-points): 27 s on 16 vCPUs (AMD EPYC).", "r²SCAN single point with electric field gradients (6 atoms, 1,944 k-points): 51 s on 4 vCPUs (AMD EPYC).", "r²SCAN single point (6 atoms, 847 k-points): 35 s on 4 vCPUs (AMD EPYC).", "Together these used 13 vCPU-minutes."]}}